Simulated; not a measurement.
{"formula": "Ta2N", "space_group": "P-31m", "property": "barrier to an atom's migration", "of": {"atom": "N", "mechanism": "vacancy", "path": "the easiest that leads in all three directions"}, "method": {"name": "r²SCAN in a supercell, on paths from nudged elastic bands in the learned potential PET-MAD", "program": "The DFT code, with UPET 0.3.1 and ASE 3.30 for the paths"}, "notes": ["The barrier is the least energy, above the lowest form of one isolated vacancy, at which the hops that were found join into one network in three directions. The energy to make the vacancy, its binding to other defects, and zero-point motion are left out.", "The supercell has 54 atoms and repeats every 9.2 Å, with the crystal's lattice held. The vacancy is neutral, since the crystal is a metal.", "The potential's own values and the size corrections come from structures that the learned potential PET-MAD relaxed and DFT didn't. The potential was trained on r²SCAN.", "Each energy has its own size correction, for the strain between the defect and its periodic copies, which the potential finds in a cell of 324 atoms.", "An element's sites are numbered in the order in which the structure lists them.", "Fixed settings of the search for hops, unless a run says otherwise: BFGS relaxes the defect's forms to 0.015 eV/Å or for 150 steps, whichever comes first. A band starts with 5 to 9 images between its ends, and has springs of 1 eV/Å² and the improved tangent. FIRE moves it to 0.3 eV/Å or for 25 steps, and then, with its top image climbing and looser limits for the others, to 0.04 eV/Å or for 80 steps. A band that passes a resting place is split there. A top image that hasn't settled is then moved on its own, by BFGS. A hop is given up if its ends relax to other places, if over 0.12 eV/Å is left on its top image, or if an atom jumps over 2.2 Å between images. In a larger cell BFGS relaxes each form and saddle to 0.01 eV/Å or for 110 steps, with a saddle kept from moving along its band. Any band still running 120 minutes into the search is stopped, and so is any relaxation at 180 minutes.", "Fixed settings of DFT's correction of a hop: it takes up to 10 quasi-Newton steps, which start from the potential's force constants and move no atom over 0.2 Å. They end once the next is predicted to change the energy by under 0.02 eV, or 0.06 after the last that is allowed, and that change is added. A saddle whose first forces reach 0.15 eV/Å (rms) is also tested by a step off it.", "The values leave out spin–orbit coupling."], "caution": "Some of these results are doubtful; see the notes after them.", "values": {"barrier_in_all_three_directions_eV": 3.64, "hops_calculated_in_DFT": [{"between": "N2 and N1", "length_Å": 3.93, "saddle_above_the_lowest_form_eV": 3.64}], "neighbours_of_the_moving_atom": {"at_the_limiting_saddle": "3 Ta at 1.89 to 2.08 Å, 1 more Ta at 2.27 Å and 1 N at 2.47 Å", "nearest_other_atom_there": "Ta at 2.86 Å", "nearest_Ta_there_had_they_not_moved": "1.52 to 2.10 Å", "nearest_Ta_when_it_is_on_its_lattice_site": "6 at 2.14 Å"}, "size_correction_in_the_barrier_eV": -0.05, "by_the_learned_potential_alone": {"barrier_in_all_three_directions_eV": 3.6, "energies_along_the_limiting_hop_without_size_correction_eV": [0.0, 1.54, 3.26, 2.51, 2.14, 2.87, 3.65, 2.01, 0.39], "limiting_hop_bows_by_Å": 0.9}}, "structure": {"cell": {"a": 5.292, "c": 4.928}, "sites": [["Ta", "6k", 0.3333, 0, 0.2466], ["N", "1a", 0, 0, 0], ["N", "2d", "1/3", "2/3", 0.5]], "relaxed_in": "r²SCAN", "starting_structure": "a calculated one from the Materials Project"}, "ground_state": {"method": "r²SCAN", "program": "dft", "energy_above_hull_meV_per_atom": 0, "magnetic_order": "none"}, "notes_on_the_results": {"notes": ["As the potential relaxes it, without DFT, the vacancy is lowest at N2. It is 0.40 eV higher at N1.", "In the potential, and before any correction for the cell's size, the limiting hop has a resting place on the way, 1.50 eV below the saddle.", "On the potential's vacancy and saddle, r²SCAN found forces of 0.24 eV/Å (rms). Relaxing them in r²SCAN moved atoms by up to 0.11 Å. That took 1 step for the vacancy and 4 steps for the saddle.", "The easiest path, which crosses the crystal in the ab plane, takes 2.92 eV, by a calculation that rests partly on structures which only the potential relaxed.", "The potential's own barrier is rough, as any over 3 eV is, since a potential learns few cells that are so squeezed.", "In the supercell the potential has 2.83 eV for the saddle that limits its own easiest path, and on the same structures, with no atom moved, a second potential, PET-OMat, has 3.17 eV.", "The search follows a limited number of forms and hops, and can miss a lower path. Of 5 candidate hops, all were followed to a saddle, and 1 of those proved to be several hops in a row."]}, "run_times": {"this_property": ["The learned potential PET-MAD, relaxations and nudged elastic bands for a vacancy's hops (53 atoms, at least 5 paths, minima and saddles relaxed again with 323 atoms): 13 min on 16 vCPUs (Intel Xeon).", "The learned potential PET-MAD, finite-difference Hessian to precondition DFT's steps, 2 runs (53 atoms): 40 to 41 s each on 4 vCPUs (AMD EPYC).", "r²SCAN single point, 7 runs (53 atoms, 5×5×5 k-mesh): 39 s to 5.7 min each on 16 vCPUs, summing to 22 min.", "Together these used 9.4 vCPU-hours."]}}